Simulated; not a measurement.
{"fragment": "CH3CHNHCH3", "formula": "C3H8N", "face": "CoSi₂(110)", "about": "Part of a network of reactions for the thermal atomic layer deposition of CoSi2 on itself. The slab was cut from the crystal at rev-vdW-DF2's lattice (a = 5.349 Å), and is 7.6 Å thick, with its lowest 60% of atoms held and Co and Si outermost. In rev-vdW-DF2 its surface energy is 16% above that of the lowest face that was tried, (111), at chemical potentials midway between those of the film's equilibria with its two neighbouring solids. In rev-vdW-DF2's tests of this slab with Cl, CO and an adatom, a finer k-mesh than the energies' moved an energy of adsorption by up to 0.03 eV (1.8%), a wider cell (where the site was the same) by 0.02 eV (1.3%), and more held layers by 0.03 eV (1.8%), where the percentages are of those energies' mean size.", "method": "Plane-wave PAW DFT. rev-vdW-DF2 made the structures and vibrations, from starts that learned potentials proposed, and r²SCAN+rVV10, optB88-vdW and RPBE are single points on those structures. optB88-vdW is close kin to rev-vdW-DF2, so their agreement shows little, and RPBE has no dispersion, so it binds large fragments too weakly. A star marks what is adsorbed. Each fragment is alone in its cell on a clean face, where a film that grows is crowded and rough. Energies are electronic, with no zero-point energy unless they say so. The slab is Co30Si60, with its lowest 54 atoms held, in a cell of 1.21 nm² by 25 Å, with a dipole correction. Its k-mesh is 2×2 shifted for structures and 3×3 shifted for energies, which are extrapolated from a Gaussian smearing of 0.2 eV. Each energy had a search for lower electronic states. rev-vdW-DF2's also tested for a magnet, and the other methods have spin only where it found one. Free molecules and solids were relaxed in rev-vdW-DF2 too, in cells and meshes of their own, and each method has one cutoff for them and the slab. Atoms count as bonded within 1.22 times the sum of their covalent radii plus 0.1 Å, and hollows of different stacking aren't told apart. Wavenumbers are with the slab held still, so by the reduced mass the stretch of a bond to one of its atoms is too low, by up to about half where that atom is much the lighter.", "search": "The learned potential PET-MAD relaxed 112 starts, which were made by docking it at random sites. It then tried 64 changes to the lowest. Another learned potential relaxed 144 more starts. DFT relaxed 5 of the proposed structures.", "known_errors": ["Against 9 binding energies of H, O and small molecules on Ru, Rh and Ir, derived from measurements, the mean absolute error was 0.33 eV (29% of the mean size) in rev-vdW-DF2, 0.49 (43%) in r²SCAN+rVV10, 0.33 (29%) in optB88-vdW and 0.29 (25%) in RPBE. In rev-vdW-DF2, all of them were too strong. RPBE's error is mostly that of NH₃ and two alkanes, which it binds too weakly or not at all. In rev-vdW-DF2, 7 differences between them of over 0.2 eV (0.61 on average) were 25% off, and 100% had the right sign. So rev-vdW-DF2 missed our pass mark (0.2 eV and 25%, with differences under 50% off and 85% right in sign). Trends between faces are barely tested. No measured case had a halogen, a precursor or a large ligand, or was on Mo or a compound.", "A random 75 early fragments were searched again, about three times as hard and from another seed. In rev-vdW-DF2 that found a state over 0.1 eV lower (3% of a mean formation energy) in 6 of them, by at most 0.8 eV. The larger ones among them had had about 50 to 65 starts on PET-MAD, where later ones have 112."], "formation_energy_eV": {"reaction": "3 CH4(g) + NH3(g) → CH3CHNHCH3* + 3.5 H2(g)", "rev-vdW-DF2": 1.35, "r²SCAN+rVV10": 1.51, "optB88-vdW": 1.28, "RPBE": 2.87, "range": "1.59 eV, 91% of their mean size (0.23 eV without RPBE)", "signs": "agree"}, "in_rev-vdW-DF2": {"bonded": "C to 1 Si; N to 1 Si", "bonds_to_the_slab_Å": {"C5–Si(s)": [1.96], "N7–Si(s)": [1.99]}, "own_bonds_Å": {"C1–C5": 1.52, "C5–N7": 1.5, "N7–C9": 1.49}, "bader_charge_e": -0.67, "bader_charges_e": {"C1": 0.02, "C5": -0.31, "N7": -1.18, "C9": 0.28}, "work_function_eV": {"clean": 5.09, "with_it": 4.2}, "largest_move_of_a_slab_atom_Å": 0.29, "poses_and_their_eV_above_it_on_the_structures_mesh": [["C to 1 Si; N to 1 Si", 0.0], ["C to 1 Si; N to 1 Si", 0.14], ["C to 1 Si; N to 1 Co", 0.18], ["C to 1 Si; N to 1 Si", 0.26], ["C to 1 Co; N to 1 Si", 0.5]], "structure_Å": "C1 0.00 0.00 2.90; H2 0.78 0.77 2.86; H3 -0.49 0.07 3.88; H4 0.51 -0.98 2.83; C5 -0.97 0.20 1.75; H6 -1.51 1.16 1.84; N7 -2.04 -0.86 1.70; H8 -1.57 -1.78 1.64; C9 -2.97 -0.86 2.86; H10 -2.42 -1.00 3.79; H11 -3.69 -1.69 2.73; H12 -3.51 0.09 2.87; Si(s) -0.14 0.25 -0.02; Si(s) -2.96 -0.75 -0.06"}, "run_times": ["a search for a fragment's poses with the learned potential PET-MAD (102 atoms): 800 s on 16 vCPUs (AMD EPYC).", "relaxations with a learned potential, and not DFT (102 atoms): 23 s on one shared H100.", "rev-vdW-DF2 relaxation of a slab, 6 runs (90 to 102 atoms): 25 to 677 s each on 16 vCPUs (AMD EPYC, Intel Xeon).", "rev-vdW-DF2 single point on a slab, with a search for lower electronic states, 3 runs (90 to 102 atoms): 59 to 543 s each on 16 vCPUs (AMD EPYC, Intel Xeon).", "r²SCAN+rVV10 single point on a slab, with a search for lower electronic states, 2 runs (90 to 102 atoms): 132 to 146 s each on 16 vCPUs (AMD EPYC).", "optB88-vdW single point on a slab, with a search for lower electronic states, 2 runs (90 to 102 atoms): 154 to 167 s each on 16 vCPUs (Intel Xeon).", "RPBE single point on a slab, with a search for lower electronic states, 2 runs (90 to 102 atoms): 38 to 193 s each on 16 vCPUs (AMD EPYC, Intel Xeon).", "rev-vdW-DF2 force constants of an adsorbate by finite differences in the DFT code, 2 runs (102 atoms): 803 to 1,098 s each on 16 vCPUs (AMD EPYC, Intel Xeon)."]}